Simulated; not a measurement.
{"defect": "interstitial O", "place": "0.3 Å into the amorphous SiO₂ from interface 2, the N face, (000-1), of Al₀.₂₅Ga₀.₇₅N under SiO₂", "stack": "SiO₂ on the polar faces of Al₀.₂₅Ga₀.₇₅N", "series": ["interstitial O in a stack of SiO₂ on the polar faces of Al₀.₂₅Ga₀.₇₅N, by its depth at interface 2, the N face, (000-1), of Al₀.₂₅Ga₀.₇₅N under SiO₂"], "model": "The clean cell has 266 atoms and is 11.5 × 11.5 Å in the plane. It repeats 12 Å of Al₀.₂₅Ga₀.₇₅N and 13 Å of amorphous SiO₂, with no vacuum. In the plane the Al₀.₂₅Ga₀.₇₅N has r²SCAN's lattice constant of GaN (a = 3.184 Å). About a quarter of each plane's cations are Al, at random, but its band edges are an ordered alloy's. The film is one small, fully bonded network of about 2.3 g/cm³, which stands in for the glass. Interface 1 has nine Ga–O and three Al–O bonds to the film. Interface 2 has seven N–Si and four N–Ga bonds to the film, with four Ga atoms in the film beside it. Both faces' bonding was chosen by counting electrons, to fill every bond and to offset the crystal's polarisation. The cell has one threefold Al atom and three threefold O atoms. The cell began with the bonds of a model of SiO₂ on the polar faces of GaN. That is one of 48 networks that were annealed by switching bonds under a model of springs, with six H atoms on chosen sorts of site. The learned potential PET-MAD relaxed the lowest, and r²SCAN chose among eight for a low energy, a clean gap, a small field in the channel and a usual density. The cell was aged until 47 anneals and pushes with PET-MAD proposed nothing that r²SCAN put 0.01 eV lower. r²SCAN then relaxed its atoms and its period. A real interface has many local structures, and this is only one.", "method": "Plane-wave PAW DFT in our DFT code, with waves that fade out about a cutoff of 510 eV and end at 561, the one k-point (¼, ¼, ¼) and 0.01 eV of Gaussian smearing. The meta-GGA r²SCAN and the screened hybrid HSE06 each relaxed all the atoms, at a fixed lattice. The learned potential PET-MAD, which knows no charge, relaxed 112 starts near this site and proposed 30 forms. Rough neutral single points, and then the relaxed states' orbitals, suggested which charges could be stable with the Fermi level between about -0.9 and 5.3 eV on HSE06's scale below. No charge past ±4 was tried, nor past ±2 in a cell that differs from the clean one only by an O atom or an added H. r²SCAN relaxed the likeliest forms, and some that were built by rule, with the charge +2, +1, 0, −1 or −2. In each charge that it held, it also relaxed any new form among the lowest two that another learned potential found from those forms and 32 or more distortions. That search had two rounds, whose starts and forms are counted together, repeats included. The second had more and other distortions, and handed up to twice as many forms to r²SCAN. In the end, in the model of the images, one Gaussian and its dipole were replaced, unless that gave a lower energy, by three Gaussian charges of either sign, at the defect's centre and 4 Å above and below it, which add up to its own and are fitted to the far atoms' potential. The forms were then ranked again. HSE06 relaxed the lowest of them and further starts, with the charge +2, +1, 0, −1 or −2. Each charge's lowest state was then solved again, in every functional, with a free spin and a search for lower electronic states. A charge counts only if it stays at the defect. Its periodic images are removed by this study's own solution of Komsa and Pasquarello's model, with a Gaussian charge and a fitted dipole between layers of calculated permittivity, lined up at the far atoms. As a check, HSE06 relaxed each state again in a cell of twice the area, without that search. A layer's band edges are calculated apart, in the same functional on a k-mesh, and lined up by the potential at its inner atoms. They are the bulk material's, and lack a thin layer's confinement, though a monolayer's are those of the lone sheet. A crystal's have r²SCAN's shift from spin–orbit coupling, which nothing else has, and a glass's lie in the tails of its bands. No energy has vibrations or temperature.", "known_errors": "Against 10 measured levels of dangling bonds at Si and SiC under SiO₂, HSE06 was 0.58 eV off on average (28% of the gap). That failed our check, as it did no better between like cases than predicting no change. On Si its +1/0 levels were on average 0.31 eV too low (28%), and its 0/−1 levels 0.13 eV too high (12%). On SiC those of a C adatom over a second-layer C, which may not be the measured centre, were 2.01 eV too high (62%). On the hollow site, which was tried afterwards, its +1/0 level was 0.43 eV too low (13%), and its 0/−1 level 0.92 eV too high (28%). Against 46 measured levels of main-group defects in bulk crystals, placed in the middle of such stacks' channels, HSE06 gave a value for 43, and was 0.13 eV off on average (7% of the gap). That missed our marks, but beat predicting no change between like cases. Against 24 measured levels of transition metals placed likewise, HSE06 was 0.18 eV off on average (13% of the gap). That passed our check. Against 9 measured levels in insulators, which are less surely assigned, HSE06 gave a value for 7, and was 0.54 eV off on average (8% of the insulator's calculated gap), mostly too low. That missed our marks, but beat predicting no change between like cases. Against 36 measured valence offsets at insulators, HSE06 was 0.73 eV off on average (36% of their size), mostly too low. That missed our marks, but beat predicting no change between like cases. HSE06's isotropic hyperfine couplings were a median of 22% from 9 measured ones. That missed our marks, but beat predicting no change between like cases. This stack's HSE06 barrier for holes from Al₀.₂₅Ga₀.₇₅N into amorphous SiO₂, at its (0001) face, is 2.27 eV (70%) under one laboratory's measurement. A 4×4 k-mesh moved r²SCAN's formation energies of seven defects by up to 0.03 eV (about 1%) in a stack on Si that is 12 Å wide, and a Si vacancy's by 0.18 eV (about 5%) in one of 11 Å. The search for forms had one round unless the method says two, and it can miss a lower one, above all in a glass. After one round, a harder search put some charge over 0.1 eV lower in r²SCAN in 18 of 70 random defects, by 0.55 eV on average (19% of those formation energies) and up to 1.3. After two, a third round did so in 8 of 50 others, by 0.47 eV on average (23% of those formation energies) and up to 1.0. A state with fewer than two unpaired electrons had our DFT code's light search for lower electronic states, and its standard one lowered none of 180 such states. In 139 defects, VASP's r²SCAN levels on the same structures differed by 0.02 eV on average (0.8% of the first layer's HSE06 gap).", "notes": ["In HSE06's charge +2, +1 and 0 the added atom has displaced one of the stack's own, which leaves O170 as the interstitial. The place given is that one's, but the near atoms are centred on the added atom.", "The defect may have further levels in its own layer's wider gap, since a charge whose orbital lies in the bands of Al₀.₂₅Ga₀.₇₅N can't be kept on it here.", "In charge −1 it lies 3.6 Å into the amorphous SiO₂ from interface 2, the N face, (000-1), of Al₀.₂₅Ga₀.₇₅N under SiO₂.", "In charge −2 it lies 3.4 Å into the amorphous SiO₂ from interface 2, the N face, (000-1), of Al₀.₂₅Ga₀.₇₅N under SiO₂.", "At a level outside the gap of Al₀.₂₅Ga₀.₇₅N, one of the two charges would in time give its carrier to those bands. It stays at the defect here, since this thin cell's gap is wider or its own atoms hold it."], "conventions": "Edges, levels and orbitals count from each functional's own valence edge of Al₀.₂₅Ga₀.₇₅N, where that layer comes nearest to the defect. A formation energy has the Fermi level there, and exchanges atoms with O₂ molecules. Atoms keep their numbers in the clean stack. The near atoms' places count from the defect's centre, with z across the layers. Each is at its periodic image nearest that, so a bond may cross the cell's edge. An IAO charge is an atom's charge in our DFT code's intrinsic atomic orbitals. A distortion includes any shift of whole layers against each other, which so small a cell can exaggerate.", "band_edges_eV": {"HSE06": {"Al₀.₂₅Ga₀.₇₅N": {"valence": 0.0, "conduction": 3.72}, "amorphous SiO₂": {"valence": -0.85, "conduction": 6.62}}, "HISS": {"Al₀.₂₅Ga₀.₇₅N": {"valence": 0.0, "conduction": 4.6}, "amorphous SiO₂": {"valence": -1.07, "conduction": 7.47}}, "TASK": {"Al₀.₂₅Ga₀.₇₅N": {"valence": 0.0, "conduction": 3.68}, "amorphous SiO₂": {"valence": -0.69, "conduction": 7.81}}, "r²SCAN": {"Al₀.₂₅Ga₀.₇₅N": {"valence": 0.0, "conduction": 2.9}, "amorphous SiO₂": {"valence": -0.57, "conduction": 5.79}}, "G₀W₀ from HSE06, in the bulk crystal, on HSE06's scale, with no like correction to the defect's levels": {"known_error": "G₀W₀'s edges aren't shown to be better than the hybrids'. It has no vertex terms or vibrations, its gap of Si is 1.41 eV, or 26% over the 1.12 measured at room temperature, and a start from r²SCAN made seven crystals' gaps 6 to 15% narrower.", "Al₀.₂₅Ga₀.₇₅N": {"valence": -0.83, "conduction": 3.65}}}, "lowest held charges as the Fermi level rises through the gap of Al₀.₂₅Ga₀.₇₅N": {"HSE06": ["+1", "0", "−2"], "HISS": ["+2", "+1", "0", "−2"], "TASK": ["0", "−2"], "r²SCAN": ["0", "−2"]}, "charge_transition_levels": [{"charges": "+2/+1", "eV": {"HSE06": -0.35, "HISS": 0.05, "TASK": -1.34}, "against Al₀.₂₅Ga₀.₇₅N": {"under the valence edge": ["HSE06", "TASK"], "in the gap": ["HISS"]}, "in_HSE06": {"both_charges_can_be_the_lowest": true, "mass_weighted_distortion_angstrom_root_u": 4.6, "note": "The two charges differ in their bonds, so the distortion and any relaxation energy include that rebonding, which may have a barrier.", "from the edges of Al₀.₂₅Ga₀.₇₅N, eV": {"over_valence": -0.35, "under_conduction": 4.07}, "from the edges of amorphous SiO₂, eV": {"over_valence": 0.51, "under_conduction": 6.97}, "at the fixed atoms of charge +2": {"vertical_level_eV": 3.91, "relaxation_energy_eV": 4.26}, "eV in a cell of twice the area": -0.29}}, {"charges": "+1/0", "eV": {"HSE06": 0.09, "HISS": 0.27, "TASK": -0.44}, "against Al₀.₂₅Ga₀.₇₅N": {"in the gap": ["HSE06", "HISS"], "under the valence edge": ["TASK"]}, "in_HSE06": {"both_charges_can_be_the_lowest": true, "mass_weighted_distortion_angstrom_root_u": 3.9, "note": "The two charges differ in their bonds, so the distortion and any relaxation energy include that rebonding, which may have a barrier.", "from the edges of Al₀.₂₅Ga₀.₇₅N, eV": {"over_valence": 0.09, "under_conduction": 3.62}, "from the edges of amorphous SiO₂, eV": {"over_valence": 0.95, "under_conduction": 6.53}, "at the fixed atoms of charge +1": {"vertical_level_eV": 1.94, "relaxation_energy_eV": 1.85}, "eV in a cell of twice the area": 0.1}}, {"charges": "0/−1", "eV": {"HSE06": 3.28, "HISS": 3.52, "TASK": 2.41, "r²SCAN": 2.57}, "against Al₀.₂₅Ga₀.₇₅N": {"in the gap": ["HSE06", "HISS", "TASK", "r²SCAN"]}, "in_HSE06": {"both_charges_can_be_the_lowest": false, "mass_weighted_distortion_angstrom_root_u": 17.2, "note": "The two charges differ in their bonds, so the distortion and any relaxation energy include that rebonding, which may have a barrier.", "from the edges of Al₀.₂₅Ga₀.₇₅N, eV": {"over_valence": 3.28, "under_conduction": 0.44}, "from the edges of amorphous SiO₂, eV": {"over_valence": 4.13, "under_conduction": 3.34}, "eV in a cell of twice the area": 3.31}}, {"charges": "0/−2", "eV": {"HSE06": 2.34, "HISS": 2.66, "TASK": 1.49, "r²SCAN": 1.68}, "against Al₀.₂₅Ga₀.₇₅N": {"in the gap": ["HSE06", "HISS", "TASK", "r²SCAN"]}, "in_HSE06": {"both_charges_can_be_the_lowest": true, "mass_weighted_distortion_angstrom_root_u": 23.2, "note": "The two charges differ in their bonds, so the distortion and any relaxation energy include that rebonding, which may have a barrier.", "from the edges of Al₀.₂₅Ga₀.₇₅N, eV": {"over_valence": 2.34, "under_conduction": 1.38}, "from the edges of amorphous SiO₂, eV": {"over_valence": 3.19, "under_conduction": 4.28}, "eV in a cell of twice the area": 2.37}}, {"charges": "−1/−2", "eV": {"HSE06": 1.41, "HISS": 1.81, "TASK": 0.57, "r²SCAN": 0.8}, "against Al₀.₂₅Ga₀.₇₅N": {"in the gap": ["HSE06", "HISS", "TASK", "r²SCAN"]}, "in_HSE06": {"both_charges_can_be_the_lowest": false, "mass_weighted_distortion_angstrom_root_u": 14.6, "note": "The two charges differ in their bonds, so the distortion and any relaxation energy include that rebonding, which may have a barrier.", "from the edges of Al₀.₂₅Ga₀.₇₅N, eV": {"over_valence": 1.41, "under_conduction": 2.31}, "from the edges of amorphous SiO₂, eV": {"over_valence": 2.26, "under_conduction": 5.22}, "at the fixed atoms of charge −1": {"vertical_level_eV": 4.04, "relaxation_energy_eV": 2.64}, "eV in a cell of twice the area": 1.42}}], "U = E(q+1) + E(q−1) − 2E(q), in eV, by q": {"+1": {"HSE06": 0.44, "HISS": 0.22, "TASK": 0.9}, "0": {"HSE06": 3.18, "HISS": 3.24, "TASK": 2.85}, "−1": {"HSE06": -1.87, "HISS": -1.71, "TASK": -1.84, "r²SCAN": -1.77}}, "charge_states": [{"charge": "+2", "formation_energy_eV": {"HSE06": 0.74, "HISS": 0.14}, "in_HSE06": {"net_spin_moment_mu_B": 0, "atoms": [{"atom": "O267", "bonds_angstrom": {"O171": 1.459, "Si209": 1.786, "Ga169": 2.039}, "bond_angles_degrees": [85.2, 108.9, 117.6], "iao_charge": -0.38}, {"atom": "N5", "bonds_angstrom": {"O170": 1.461, "Al23": 1.894, "Ga21": 1.977, "Ga18": 1.988}, "bond_angles_degrees": [78.9, 106.8, 113.3, 115.0, 115.3, 122.8], "iao_charge": -0.55, "iao_charge_in_the_clean_stack": -0.97}, {"atom": "Si209", "bonds_angstrom": {"O162": 1.553, "O246": 1.593, "O170": 1.623, "O267": 1.786}, "bond_angles_degrees": [94.0, 98.6, 106.0, 109.4, 118.3, 126.7], "iao_charge": 1.79, "iao_charge_in_the_clean_stack": 1.7}, {"atom": "Ga169", "bonds_angstrom": {"O172": 1.765, "N8": 1.899, "O251": 1.948, "O267": 2.039}, "bond_angles_degrees": [86.4, 100.8, 101.2, 109.2, 120.3, 126.9], "iao_charge": 1.16, "iao_charge_in_the_clean_stack": 1.15}, {"atom": "O170", "bonds_angstrom": {"N5": 1.461, "Si209": 1.623}, "bond_angles_degrees": [125.1], "iao_charge": -0.59, "iao_charge_in_the_clean_stack": -0.88}, {"atom": "O171", "bonds_angstrom": {"O267": 1.459, "Si186": 1.745}, "bond_angles_degrees": [124.3], "iao_charge": -0.45, "iao_charge_in_the_clean_stack": -0.89}], "new_bonds_angstrom": {"N5–O170": 1.46, "Ga169–O251": 1.95, "Ga169–O267": 2.04, "O171–O267": 1.46, "Si209–O267": 1.79}, "broken_bonds_angstrom": {"N5–Si209": 2.74, "Ga169–O170": 3.12, "Ga169–O171": 2.41}, "largest_move_of_a_host_atom_angstrom": {"within 5 Å": 1.79, "beyond": 0.36}, "localised_orbitals": [{"eV": 3.33, "spin": "both", "filling": 0.0, "share_on_the_near_atoms": 0.88, "largest_shares": {"O171": 0.33, "O267": 0.32, "Si209": 0.06}}], "included_correction_for_periodic_images_eV": 0.63, "near_atoms_angstrom": {"O267": [0.04, -0.52, 0.15], "Si209": [-1.34, 0.46, 0.73], "O171": [0.16, -1.88, 0.67], "Ga169": [1.67, -0.11, 1.3], "O246": [-0.6, 1.87, 0.83], "O170": [-1.3, -0.17, 2.23], "O251": [1.91, 1.79, 0.94], "O162": [-2.79, 0.43, 0.2], "Si206": [0.62, 2.81, 1.37], "Si186": [-0.69, -3.26, 0.03], "O244": [-1.71, -2.74, -1.02], "H176": [-0.62, -2.31, 2.48], "O172": [3.37, -0.3, 0.83], "N8": [1.54, -0.12, 3.19], "O248": [-2.28, -1.03, -2.67], "N5": [-1.41, 0.6, 3.47], "Al23": [0.34, 1.14, 3.94], "Ga18": [-1.94, -1.21, 4.09], "Ga21": [-2.81, 1.97, 3.76]}}, "change of HSE06's formation energy in a cell of twice the area, eV": -0.09}, {"charge": "+1", "formation_energy_eV": {"HSE06": 0.39, "HISS": 0.19}, "in_HSE06": {"net_spin_moment_mu_B": 1, "atoms": [{"atom": "O267", "bonds_angstrom": {"Si209": 1.65, "Ga169": 1.902}, "bond_angles_degrees": [114.9], "iao_charge": -0.68}, {"atom": "O171", "bonds_angstrom": {"Si186": 1.676, "Ga169": 2.078}, "bond_angles_degrees": [162.5], "iao_charge": -0.63, "iao_charge_in_the_clean_stack": -0.89}, {"atom": "N5", "bonds_angstrom": {"O170": 1.462, "Al23": 1.894, "Ga18": 1.97, "Ga21": 1.97}, "bond_angles_degrees": [79.2, 107.3, 113.5, 115.0, 115.0, 122.1], "iao_charge": -0.55, "iao_charge_in_the_clean_stack": -0.97}, {"atom": "Si209", "bonds_angstrom": {"O162": 1.57, "O246": 1.615, "O267": 1.65, "O170": 1.655}, "bond_angles_degrees": [101.3, 101.9, 102.6, 106.1, 114.2, 127.4], "iao_charge": 1.78, "iao_charge_in_the_clean_stack": 1.7}, {"atom": "Ga169", "bonds_angstrom": {"O172": 1.815, "O267": 1.902, "N8": 1.978, "O171": 2.078, "O251": 2.145}, "iao_charge": 1.15, "iao_charge_in_the_clean_stack": 1.15}, {"atom": "O170", "bonds_angstrom": {"N5": 1.462, "Si209": 1.655}, "bond_angles_degrees": [122.8], "iao_charge": -0.58, "iao_charge_in_the_clean_stack": -0.88}], "new_bonds_angstrom": {"N5–O170": 1.46, "Ga169–O251": 2.15, "Ga169–O267": 1.9, "Si209–O267": 1.65}, "broken_bonds_angstrom": {"N5–Si209": 2.74, "Ga169–O170": 3.02}, "largest_move_of_a_host_atom_angstrom": {"within 5 Å": 1.79, "beyond": 0.19}, "hirshfeld_spins": {"O171": 0.53, "O267": 0.36}, "hyperfine_couplings_MHz": [{"atom": "O171", "isotope": "O-17", "isotropic": -66.0, "principal_values": [-254.3, 28.0, 28.3]}, {"atom": "O267", "isotope": "O-17", "isotropic": -76.8, "principal_values": [-207.4, -12.2, -10.8]}, {"atom": "Si186", "isotope": "Si-29", "isotropic": 24.8, "principal_values": [23.3, 25.1, 26.1]}, {"atom": "O158", "isotope": "O-17", "isotropic": -1.4, "principal_values": [-19.5, 7.5, 7.9]}], "localised_orbitals": [{"eV": 1.18, "spin": "down", "filling": 0.0, "share_on_the_near_atoms": 0.92, "largest_shares": {"O171": 0.5, "O267": 0.34}}], "included_correction_for_periodic_images_eV": 0.16, "near_atoms_angstrom": {"O267": [0.01, -0.15, 0.03], "Si209": [-1.32, 0.55, 0.71], "Ga169": [1.5, -0.34, 1.2], "O171": [0.5, -2.11, 0.79], "O246": [-0.79, 2.04, 1.07], "O170": [-1.34, -0.17, 2.2], "O251": [1.84, 1.77, 0.98], "O162": [-2.8, 0.5, 0.19], "Si206": [0.59, 2.8, 1.43], "O244": [-1.51, -2.66, -0.96], "Si186": [-0.53, -3.25, 0.11], "O172": [3.29, -0.29, 0.91], "H176": [-0.6, -2.32, 2.5], "N8": [1.51, -0.14, 3.16], "O248": [-2.26, -1.04, -2.66], "N5": [-1.42, 0.59, 3.45], "Al23": [0.33, 1.12, 3.91], "Ga18": [-1.95, -1.2, 4.07], "Ga21": [-2.81, 1.96, 3.75]}}, "change of HSE06's formation energy in a cell of twice the area, eV": -0.03}, {"charge": "0", "formation_energy_eV": {"HSE06": 0.49, "HISS": 0.46, "r²SCAN": 0.37}, "in_HSE06": {"net_spin_moment_mu_B": 0, "atoms": [{"atom": "O267", "bonds_angstrom": {"Si209": 1.59, "Ga169": 1.861}, "bond_angles_degrees": [117.6], "iao_charge": -0.86}, {"atom": "N5", "bonds_angstrom": {"O170": 1.463, "Al23": 1.892, "Ga18": 1.958, "Ga21": 1.959}, "bond_angles_degrees": [78.9, 108.4, 113.9, 114.8, 115.5, 120.3], "iao_charge": -0.55, "iao_charge_in_the_clean_stack": -0.97}, {"atom": "Si209", "bonds_angstrom": {"O162": 1.587, "O267": 1.59, "O246": 1.631, "O170": 1.684}, "bond_angles_degrees": [99.2, 102.7, 105.3, 105.4, 112.0, 128.2], "iao_charge": 1.77, "iao_charge_in_the_clean_stack": 1.7}, {"atom": "Ga169", "bonds_angstrom": {"O172": 1.861, "O267": 1.861, "O171": 1.894, "N8": 2.079}, "bond_angles_degrees": [88.6, 91.2, 105.5, 118.9, 124.1, 128.8], "iao_charge": 1.15, "iao_charge_in_the_clean_stack": 1.15}, {"atom": "O170", "bonds_angstrom": {"N5": 1.463, "Si209": 1.684}, "bond_angles_degrees": [122.5], "iao_charge": -0.58, "iao_charge_in_the_clean_stack": -0.88}], "new_bonds_angstrom": {"N5–O170": 1.46, "Ga169–O267": 1.86, "Si209–O267": 1.59}, "broken_bonds_angstrom": {"N5–Si209": 2.76, "Ga169–O170": 3.01}, "largest_move_of_a_host_atom_angstrom": {"within 5 Å": 1.82, "beyond": 0.12}, "included_correction_for_periodic_images_eV": 0.0, "near_atoms_angstrom": {"O267": [0.0, 0.0, 0.0], "Si209": [-1.3, 0.61, 0.69], "Ga169": [1.37, -0.58, 1.11], "O246": [-0.87, 2.1, 1.18], "O170": [-1.41, -0.15, 2.19], "O171": [0.67, -2.33, 0.99], "O251": [1.83, 1.82, 0.99], "O162": [-2.8, 0.56, 0.17], "O244": [-1.37, -2.59, -0.89], "Si206": [0.57, 2.78, 1.44], "Si186": [-0.41, -3.25, 0.2], "O172": [3.21, -0.34, 0.93], "H176": [-0.57, -2.33, 2.51], "N8": [1.48, -0.16, 3.15], "O248": [-2.22, -1.05, -2.64], "N5": [-1.44, 0.59, 3.44], "Al23": [0.32, 1.1, 3.89], "Ga18": [-1.96, -1.2, 4.05], "Ga21": [-2.82, 1.96, 3.74]}}, "change of HSE06's formation energy in a cell of twice the area, eV": -0.02, "higher_forms_without_the_electronic_search": {"HSE06": [{"eV_higher": 0.22, "net_spin_moment_mu_B": 0, "new_bonds_angstrom": {"N11–O160": 1.47, "Ga157–O267": 1.8, "Si206–O267": 1.6}, "broken_bonds_angstrom": {"N11–Si206": 2.71, "N12–Ga157": 4.18, "Ga157–O160": 3.25}}], "r²SCAN": [{"eV_higher": 0.16, "net_spin_moment_mu_B": 0, "new_bonds_angstrom": {"N11–O160": 1.5, "Ga157–O217": 2.29, "Ga157–O267": 1.81, "Si206–O267": 1.6}, "broken_bonds_angstrom": {"N11–Si206": 2.72, "N12–Ga157": 4.21, "Ga157–O160": 3.26}}, {"eV_higher": 1.04, "net_spin_moment_mu_B": 0, "new_bonds_angstrom": {"N5–O170": 1.49, "Ga169–O251": 2.29, "Ga169–O267": 1.99, "Si179–O246": 1.9, "Si206–O267": 1.96, "Si209–O267": 1.64}, "broken_bonds_angstrom": {"N5–Si209": 2.71, "Ga169–O170": 3.38}}, {"eV_higher": 1.47, "net_spin_moment_mu_B": 0, "new_bonds_angstrom": {"Ga169–O267": 1.83, "O170–O267": 1.5}, "broken_bonds_angstrom": {"Ga169–O170": 2.3}}, {"eV_higher": 1.76, "net_spin_moment_mu_B": 0, "new_bonds_angstrom": {"O160–O267": 1.52, "Si206–O267": 1.71}}, {"eV_higher": 2.28, "net_spin_moment_mu_B": 0, "new_bonds_angstrom": {"O170–O267": 1.52, "Si209–O267": 1.77}}, {"eV_higher": 2.38, "net_spin_moment_mu_B": 0, "new_bonds_angstrom": {"Si206–O267": 1.72, "O246–O267": 1.52}}]}}, {"charge": "−1", "formation_energy_eV": {"HSE06": 3.77, "HISS": 3.97, "r²SCAN": 2.93}, "in_HSE06": {"net_spin_moment_mu_B": 1, "atoms": [{"atom": "O267", "bonds_angstrom": {"Si206": 1.649}, "iao_charge": -0.48}, {"atom": "N11", "bonds_angstrom": {"Al23": 1.815, "Ga27": 1.871, "Ga24": 1.878, "Al56": 2.221}, "bond_angles_degrees": [88.6, 89.3, 94.5, 114.9, 122.3, 122.7], "iao_charge": -1.0, "iao_charge_in_the_clean_stack": -0.97}, {"atom": "Si206", "bonds_angstrom": {"O160": 1.583, "O246": 1.636, "O267": 1.649, "O251": 1.658}, "bond_angles_degrees": [99.9, 101.9, 112.2, 113.7, 113.9, 115.9], "iao_charge": 1.8, "iao_charge_in_the_clean_stack": 1.72}], "new_bonds_angstrom": {"N11–Al56": 2.22, "Si206–O267": 1.65}, "broken_bonds_angstrom": {"N11–Si206": 3.29}, "largest_move_of_a_host_atom_angstrom": {"within 5 Å": 0.87, "beyond": 0.32}, "hirshfeld_spins": {"O267": 0.87}, "hyperfine_couplings_MHz": [{"atom": "O267", "isotope": "O-17", "isotropic": -35.6, "principal_values": [-311.9, 101.5, 103.6]}, {"atom": "Si206", "isotope": "Si-29", "isotropic": 41.2, "principal_values": [39.6, 41.1, 42.9]}, {"atom": "O251", "isotope": "O-17", "isotropic": -10.2, "principal_values": [-25.1, -2.9, -2.7]}, {"atom": "O249", "isotope": "O-17", "isotropic": -8.2, "principal_values": [-14.7, -5.0, -4.9]}], "localised_orbitals": [{"eV": 3.03, "spin": "down", "filling": 0.0, "share_on_the_near_atoms": 0.98, "largest_shares": {"O267": 0.84}}], "included_correction_for_periodic_images_eV": 0.12, "near_atoms_angstrom": {"O170": [-0.23, -0.26, 0.79], "Si209": [-1.4, 0.58, 1.43], "Ga169": [1.41, -0.77, 1.33], "O246": [-1.03, 2.12, 1.04], "O251": [1.72, 1.83, 0.95], "O171": [0.84, -2.54, 0.93], "Si206": [0.4, 2.76, 0.56], "O162": [-2.85, 0.14, 0.96], "O244": [-1.21, -2.62, -0.97], "O267": [0.52, 2.86, -1.08], "O172": [3.16, -0.37, 0.96], "Si186": [-0.35, -3.33, 0.17], "H176": [-0.51, -2.38, 2.47], "N5": [-1.42, 0.62, 3.22], "O248": [-2.21, -1.05, -2.63], "N8": [1.51, -0.22, 3.25], "Al23": [0.3, 1.07, 3.92], "O160": [0.35, 4.14, 1.34], "N11": [0.73, 2.83, 3.83], "Ga24": [-0.56, 4.18, 3.62], "Ga27": [2.5, 3.43, 3.87], "Al56": [0.7, 2.89, 6.05]}}, "change of HSE06's formation energy in a cell of twice the area, eV": 0.01}, {"charge": "−2", "formation_energy_eV": {"HSE06": 5.17, "HISS": 5.78, "r²SCAN": 3.73}, "in_HSE06": {"net_spin_moment_mu_B": 0, "atoms": [{"atom": "O267", "bonds_angstrom": {"Si206": 1.615, "Ga157": 1.869}, "bond_angles_degrees": [95.3], "iao_charge": -0.89}, {"atom": "N11", "bonds_angstrom": {"Al23": 1.833, "Ga27": 1.897, "Ga24": 1.897, "Al56": 2.188}, "bond_angles_degrees": [89.7, 90.0, 111.1, 114.3, 118.6, 124.4], "iao_charge": -0.99, "iao_charge_in_the_clean_stack": -0.97}, {"atom": "Si206", "bonds_angstrom": {"O267": 1.615, "O246": 1.628, "O160": 1.646, "O251": 1.661}, "bond_angles_degrees": [95.7, 101.2, 106.0, 112.8, 116.5, 124.3], "iao_charge": 1.77, "iao_charge_in_the_clean_stack": 1.72}, {"atom": "N12", "bonds_angstrom": {"Ga17": 1.836, "Ga24": 1.842, "Ga19": 1.852}, "bond_angles_degrees": [116.8, 117.1, 126.1], "iao_charge": -0.94, "iao_charge_in_the_clean_stack": -0.86}, {"atom": "Ga157", "bonds_angstrom": {"O158": 1.779, "O159": 1.814, "O267": 1.869, "O160": 1.966}, "bond_angles_degrees": [78.1, 95.1, 102.2, 123.2, 125.0, 129.0], "iao_charge": 1.2, "iao_charge_in_the_clean_stack": 1.11}, {"atom": "Ga24", "bonds_angstrom": {"N12": 1.842, "O160": 1.888, "N11": 1.897, "N6": 2.026}, "bond_angles_degrees": [96.2, 100.2, 106.4, 114.8, 115.8, 118.8], "iao_charge": 0.92, "iao_charge_in_the_clean_stack": 0.83}, {"atom": "N39", "bonds_angstrom": {"Al51": 1.808, "Al56": 1.852, "Ga57": 1.885, "Al84": 2.139}, "bond_angles_degrees": [89.1, 90.5, 96.6, 117.8, 120.6, 121.2], "iao_charge": -1.07, "iao_charge_in_the_clean_stack": -0.95}], "new_bonds_angstrom": {"N11–Al56": 2.19, "Ga24–O160": 1.89, "N39–Al84": 2.14, "Ga157–O267": 1.87, "Si206–O267": 1.62}, "broken_bonds_angstrom": {"N11–Si206": 3.39, "N12–Ga157": 3.92, "Ga24–N39": 3.21}, "largest_move_of_a_host_atom_angstrom": {"within 5 Å": 1.33, "beyond": 0.63}, "included_correction_for_periodic_images_eV": 0.46, "near_atoms_angstrom": {"O170": [-0.23, -0.34, 0.78], "Si209": [-1.34, 0.64, 1.34], "Ga169": [1.41, -0.82, 1.31], "O246": [-0.86, 2.11, 0.8], "O251": [1.75, 1.87, 0.94], "O171": [0.87, -2.61, 0.89], "O162": [-2.81, 0.27, 0.87], "Si206": [0.52, 2.91, 0.5], "O244": [-1.29, -2.67, -0.88], "O172": [3.16, -0.39, 0.94], "Si186": [-0.28, -3.45, 0.13], "H176": [-0.53, -2.42, 2.42], "N5": [-1.4, 0.68, 3.14], "O248": [-2.22, -1.07, -2.58], "N8": [1.5, -0.21, 3.24], "O267": [0.84, 3.71, -0.86], "Al23": [0.3, 1.11, 3.91], "O160": [0.33, 4.25, 1.44], "O158": [0.26, -4.72, -0.69], "N11": [0.65, 2.9, 3.9], "Ga24": [-0.49, 4.22, 3.14], "N6": [-2.44, 3.75, 2.83], "Ga157": [0.81, 5.4, -0.07], "Ga27": [2.46, 3.47, 3.86], "O159": [2.57, -5.19, 0.81], "Ga17": [-1.02, -4.23, 3.94], "N12": [0.25, -5.52, 3.68], "Ga19": [2.02, -5.0, 3.91], "Al56": [0.7, 2.9, 6.08], "N39": [-0.64, 4.15, 6.35], "Al51": [-2.38, 3.67, 6.43], "Ga57": [0.29, -5.5, 6.32], "Al84": [-0.56, 4.15, 8.48]}}, "change of HSE06's formation energy in a cell of twice the area, eV": 0.03, "higher_forms_without_the_electronic_search": {"r²SCAN": [{"eV_higher": 1.08, "net_spin_moment_mu_B": 0, "new_bonds_angstrom": {"N11–Al56": 2.11, "Ga24–O160": 1.98, "Si206–O267": 1.53}, "broken_bonds_angstrom": {"N11–Si206": 3.55, "Ga24–N39": 2.75}}, {"eV_higher": 1.64, "net_spin_moment_mu_B": 0, "new_bonds_angstrom": {"N11–Al56": 2.16, "Ga169–O251": 1.92, "Si179–O246": 1.85, "Si206–O249": 1.77, "Si206–O267": 1.52}, "broken_bonds_angstrom": {"N11–Si206": 4.07, "Si206–O251": 3.05}}]}}], "to_add_to_HSE06's_formation_energies_eV": {"with O from amorphous SiO₂ that is in equilibrium with the element Si": 4.29}, "charges_tried_and_not_held": {"r²SCAN": {"+2": "a hole lay in the stack's own filled states, wholly or in part", "+1": "the charge or a change of bonds went elsewhere in the stack"}}, "agreement_of_the_functionals": {"formation_energies_of_one_sign": "5 of 5"}, "run_times": ["r²SCAN relaxation in our DFT code (266 atoms): 43 s on 16 vCPUs (AMD EPYC).", "search of the defect's forms with the learned potential PET-MAD, 2 runs (267 atoms): 299 to 625 s each on 16 vCPUs (AMD EPYC, Intel Xeon).", "r²SCAN single point with a search for lower states in our DFT code (266 atoms): 146 s on 16 vCPUs (AMD EPYC).", "r²SCAN rough single points on the proposed forms in our DFT code, 8 runs (267 atoms): 79 to 266 s each on 16 vCPUs (AMD EPYC 9755, Intel Xeon 6975P-C).", "r²SCAN relaxation in our DFT code, 27 runs (266 to 267 atoms): 12 to 31 s each on one H100.", "relaxations with a learned potential, and not DFT, 6 runs (267 atoms): 4 to 14 s each on one shared H100.", "r²SCAN single point with a search for lower states in our DFT code, 4 runs (267 atoms): 13 to 20 s each on one H100.", "HSE06 relaxation in our DFT code, 12 runs (266 to 533 atoms): 18 to 104 s each on one H100.", "HSE06 single point with a search for lower states in our DFT code (266 atoms): 35 s on one H200.", "HSE06 single point with a search for lower states in our DFT code, 8 runs (267 atoms): 37 to 64 s each on one H100.", "HISS single point with a search for lower states in our DFT code, 6 runs (266 to 267 atoms): 52 to 89 s each on one H100.", "TASK single point with a search for lower states in our DFT code, 5 runs (267 atoms): 13 to 18 s each on one H100.", "TASK single point with a search for lower states in our DFT code (266 atoms): 122 s on 16 vCPUs (AMD EPYC).", "HSE06 relaxation in our DFT code (532 atoms): 41 s on one H200."]}